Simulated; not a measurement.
{"formula": "LaGa", "space_group": "Cmcm", "property": "a calculation that gave no result", "of": {"calculation": "magnetocrystalline anisotropy", "settings": {"functional": "r2SCAN", "self-consistent": false}}, "method": {"name": "magnetocrystalline anisotropy, for the crystal as relaxed in r²SCAN", "program": "dft"}, "caution": "The crystal's structure or ground state is in some doubt; see the notes after the results.", "structure": {"cell": {"a": 4.599, "b": 11.482, "c": 4.249}, "sites": [["La", "4c", 0, 0.1389, 0.25], ["Ga", "4c", 0, 0.4328, 0.25]], "relaxed_in": "r²SCAN", "starting_structure": "a calculated one from the Materials Project"}, "ground_state": {"method": "r²SCAN", "program": "dft", "energy_above_hull_meV_per_atom": 0, "magnetic_order": "ferromagnetic", "kind_of_order_is_decided_in_this_method": false}, "notes_on_the_results": {"notes": ["The anisotropy is not settled, since the spins' response to spin–orbit coupling could not be solved.", "The remaining notes are on the crystal's structure and ground state.", "Learned potentials relaxed some other structures of this formula and put them higher, and DFT didn't calculate them, so one may still be lower.", "DFT often gives a metal weak moments that the real one lacks, so this one's may not be real."]}, "run_times": {"this_calculation": ["r²SCAN single point with force-theorem magnetic anisotropy, stopped by an error (4 atoms, 384 k-points, spin-polarised): 33 s on 16 vCPUs (AMD EPYC)."]}}